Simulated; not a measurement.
{"formula": "C20H8Cl2N4O4", "space_group": "P2_1/c", "property": "electric field gradients and quadrupole couplings", "method": {"name": "r²SCAN+rVV10", "program": "dft", "known_error": "In our tests on 74 crystals, 83 quadrupole couplings of various elements lay typically 10% from the measured ones, and within 25% four times in five, though small ones can be far off."}, "notes": ["The gradients are for atoms at rest. Vzz is the tensor's principal value of largest size. A coupling is the size of eQVzz/h, for the isotope's tabulated quadrupole moment Q (Stone, IAEA, INDC(NDS)-0833, 2021). A site's number counts its element's sites in the structure's order.", "Our tests had no ²H, and no ¹⁴N in a molecule. Where water or a CH₃, NH₃ or NH₄ group turns, a measured coupling is an average, and can be far smaller.", "The remaining notes are on the crystal's structure and ground state.", "In a crystal of molecules, the gap in r²SCAN+rVV10 was typically 35 to 45% narrower than by G₀W₀ in our tests."], "caution": "Some of these results are doubtful; see the notes after them.", "structure": {"cell": {"a": 7.938, "b": 7.52, "c": 13.46, "beta": 93.8}, "sites": [["C", "4e", 0.0268, 0.2235, 0.1413], ["C", "4e", 0.0738, 0.0984, 0.6317], ["C", "4e", 0.1377, 0.1087, 0.1947], ["C", "4e", 0.1617, 0.0221, 0.9249], ["C", "4e", 0.2285, 0.0496, 0.6779], ["C", "4e", 0.2729, 0.7352, 0.9268], ["C", "4e", 0.2903, 0.1747, 0.2344], ["C", "4e", 0.3391, 0.0305, 0.9648], ["C", "4e", 0.4057, 0.6408, 0.4663], ["C", "4e", 0.4304, 0.1784, 0.9981], ["H", "4e", -0.0061, 0.0011, 0.5931], ["H", "4e", 0.1071, 0.5292, 0.7048], ["H", "4e", 0.3795, 0.087, 0.2744], ["H", "4e", 0.3789, 0.188, 0.4948], ["O", "4e", 0.0616, 0.1427, 0.9165], ["O", "4e", 0.2822, 0.576, 0.9177], ["N", "4e", 0.1285, 0.6593, 0.4007], ["N", "4e", 0.3371, 0.1552, 0.7272], ["Cl", "4e", 0.289, 0.6731, 0.1731]], "relaxed_in": "r²SCAN+rVV10", "starting_structure": "a measured one from the Crystallography Open Database"}, "values": {"sites": {"C1": {"Vzz_1e21_V_per_m2": -3.35, "asymmetry": 0.1}, "C2": {"Vzz_1e21_V_per_m2": 2.14, "asymmetry": 0.52}, "C3": {"Vzz_1e21_V_per_m2": 2.69, "asymmetry": 0.42}, "C4": {"Vzz_1e21_V_per_m2": 3.26, "asymmetry": 0.92}, "C5": {"Vzz_1e21_V_per_m2": -2.86, "asymmetry": 0.47}, "C6": {"Vzz_1e21_V_per_m2": 3.27, "asymmetry": 0.9}, "C7": {"Vzz_1e21_V_per_m2": 3.3, "asymmetry": 0.76}, "C8": {"Vzz_1e21_V_per_m2": 2.66, "asymmetry": 0.45}, "C9": {"Vzz_1e21_V_per_m2": 2.64, "asymmetry": 0.47}, "C10": {"Vzz_1e21_V_per_m2": 3.59, "asymmetry": 0.24}, "H1": {"Vzz_1e21_V_per_m2": 2.85, "asymmetry": 0.07, "isotope": "2H", "quadrupole_coupling_size_MHz": 0.197, "highest_NQR_line_MHz": 0.151}, "H2": {"Vzz_1e21_V_per_m2": 2.91, "asymmetry": 0.07, "isotope": "2H", "quadrupole_coupling_size_MHz": 0.201, "highest_NQR_line_MHz": 0.154}, "H3": {"Vzz_1e21_V_per_m2": 2.75, "asymmetry": 0.08, "isotope": "2H", "quadrupole_coupling_size_MHz": 0.19, "highest_NQR_line_MHz": 0.146}, "H4": {"Vzz_1e21_V_per_m2": 2.75, "asymmetry": 0.03, "isotope": "2H", "quadrupole_coupling_size_MHz": 0.19, "highest_NQR_line_MHz": 0.144}, "O1": {"Vzz_1e21_V_per_m2": -16.3, "asymmetry": 0.15, "isotope": "17O", "quadrupole_coupling_size_MHz": 10.1, "highest_NQR_line_MHz": 3.01}, "O2": {"Vzz_1e21_V_per_m2": -16.2, "asymmetry": 0.14, "isotope": "17O", "quadrupole_coupling_size_MHz": 10.0, "highest_NQR_line_MHz": 3.0}, "N1": {"Vzz_1e21_V_per_m2": -6.85, "asymmetry": 0.21, "isotope": "14N", "quadrupole_coupling_size_MHz": 3.39, "highest_NQR_line_MHz": 2.72}, "N2": {"Vzz_1e21_V_per_m2": -9.26, "asymmetry": 0.17, "isotope": "14N", "quadrupole_coupling_size_MHz": 4.58, "highest_NQR_line_MHz": 3.63}, "Cl": {"Vzz_1e21_V_per_m2": 34.1, "asymmetry": 0.21, "Vzz_axis": "towards a neighbouring C", "isotope": "35Cl", "quadrupole_coupling_size_MHz": 67.4, "highest_NQR_line_MHz": 34.0}}}, "ground_state": {"method": "r²SCAN+rVV10", "program": "dft", "energy_above_hull_meV_per_atom": 281, "magnetic_order": "none"}, "notes_on_the_results": {"notes": ["By Löwdin's projections, Cl's p orbital along the axis of Vzz holds 1.28 electrons, and the two across it 1.93 each on average. These counts move charge from anions to cations, so they compare only between sites with like neighbours, and to about 0.03 electron. In our tests such counts followed large changes of a gradient, but not always those of about 10%.", "Where the asymmetry is near 1, Vzz's sign and axis say little.", "The remaining notes are on the crystal's structure and ground state.", "Its volume ends 6% smaller and its cell's c ends 6% shorter than in the measured structure from which it began. The calculation leaves out thermal and zero-point expansion."]}, "run_times": {"this_property": ["r²SCAN+rVV10 single point with electric field gradients (76 atoms, 60 k-points): 21 s on 16 vCPUs (AMD EPYC).", "r²SCAN+rVV10 single point (76 atoms, 60 k-points): 75 s on 16 vCPUs (Intel Xeon).", "Together these used 26 vCPU-minutes."]}}